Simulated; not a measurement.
{"formula": "BaTi4O9", "space_group": "Pmmn", "property": "point defect", "of": {"defect": "Mn on Ti's site", "site": ["Ti", "4e", 0.25, 0.6284, 0.248]}, "method": {"name": "HSE06 supercell at one k-point, with the atoms relaxed from where r²SCAN left them after a search in PBEsol, and corrected for its size, with r²SCAN's changes of energy in a larger supercell of 224 atoms", "program": "VASP 6.6.1, with our DFT code for the band gap and the permittivities, and pydefect 0.10.1 for the correction", "known_error": "Twelve levels of V to Ni in five semiconductors, none an oxide or halide, lay 0.2 eV too near the valence band on average and up to 0.75; those tests had no larger supercell and no relaxation in the hybrid."}, "notes": ["Where Mn has a partly filled d or f shell, its levels are less sure, since its starting structures and spins come from semilocal functionals, and a hybrid too can misplace such a shell.", "Only the nearest neighbours are listed, so longer bonds may be left out. An element's sites are numbered in the order in which the structure lists them.", "The remaining notes are on the crystal's structure and ground state.", "In a wide-gap oxide of Ti, V, Nb, Ta, Mo or W, the gap in r²SCAN is typically 0 to 15% below the measured edge of absorption, by our tests."], "caution": "Some of these results are doubtful; see the notes after them.", "structure": {"origin_choice": 2, "cell": {"a": 3.786, "b": 14.571, "c": 6.323}, "sites": [["Ba", "2a", 0.25, 0.25, 0.2118], ["Ti", "4e", 0.25, 0.538, 0.695], ["Ti", "4e", 0.25, 0.6284, 0.248], ["O", "2b", 0.25, 0.75, 0.1604], ["O", "4e", 0.25, 0.0104, 0.3485], ["O", "4e", 0.25, 0.0994, 0.7593], ["O", "4e", 0.25, 0.5956, 0.938], ["O", "4e", 0.25, 0.6511, 0.5431]], "relaxed_in": "r²SCAN", "starting_structure": "a calculated one from the Materials Project"}, "values": {"host_band_gap_eV": 4.44, "stable_charges": [1, 0, -1, -2, -3], "further_charges_may_be_stable": true, "transition_levels": [{"charges": "+1/0", "above_valence_band_eV": 0.83, "below_conduction_band_eV": 3.62}, {"charges": "0/-1", "above_valence_band_eV": 2.37, "below_conduction_band_eV": 2.07}, {"charges": "-1/-2", "above_valence_band_eV": 3.17, "below_conduction_band_eV": 1.27}, {"charges": "-2/-3", "above_valence_band_eV": 3.9, "below_conduction_band_eV": 0.55}], "capture_of_a_carrier": {"charge_before": -1, "captures": "hole", "zero_phonon_line_eV": 2.37, "relaxation_energy_eV": 1.27, "mean_phonon_energy_meV": 78, "huang_rhys_factor": 16.2, "classical_barrier_to_nonradiative_capture_eV": 0.24, "emission_peak_if_radiative_eV": 1.1, "emission_width_at_300_K_eV": 0.78}}, "ground_state": {"method": "r²SCAN", "program": "our DFT code", "energy_above_hull_meV_per_atom": 9, "magnetic_order": "none"}, "notes_on_the_results": {"notes": ["Charges from +3 to −3 were calculated, in a supercell of 112 atoms whose images lie 9.9 Å apart. There, at one mean-value k-point, away from Γ, VASP relaxed 106 defect structures with PBEsol, and then, with r²SCAN, the best at each charge that the defect held. A relaxation stops, often at its first step in the second functional, once it is predicted to gain under 4 meV more in the first or 8 meV in the second, and that gain is counted. One that runs out of steps may have up to 50 meV left. The size correction (after Kumagai and Oba) uses a static permittivity of 37 to 57 by axis. Each of two sites of Ti had its own search through the charges. The numbers here are for the site Ti2, on which the defect costs least in r²SCAN, to within 0.05 eV, at a charge of 0.", "VASP then relaxed the perfect cell and eight of the defect's structures in HSE06, on the same lattice. The perfect cell's atoms moved by up to 0.04 Å, which gained 0.11 eV, and the defect's structures were given the same moves beforehand. The valence-band top is the perfect cell's highest level, moved by r²SCAN's step from its k-point to the true top. The gap of 4.44 eV is HSE06's by our DFT code on r²SCAN's structure, plus the 0.01 eV by which relaxing widened it at the cell's k-point.", "The study in r²SCAN has these doubts. At a charge of +3, but for the move of the valence-band top to HSE06's, holes are bound hardly more deeply than in the perfect crystal, if at all, and may lie on the host. So that charge isn't counted. At a charge of +2, but for the move of the valence-band top to HSE06's, holes are bound hardly more deeply than in the perfect crystal, if at all, and may lie on the host. So that charge isn't counted. Whether a charge more positive than +1 is stable isn't known, since that turns on an energy that this method can't give. The hybrid started only from its structures, so a level beside a charge of +3 and +2 isn't settled here either.", "With r²SCAN, VASP also relaxed the states that are stable or nearly so in a larger supercell, of 224 atoms whose images lie 14.7 Å apart, and corrected them likewise. That changed their energies by +0.14 eV at +3, +0.03 eV at +2, −0.02 eV at +1, −0.01 eV at 0, 0.00 eV at −1 and +0.03 eV at −2. HSE06 wasn't run in that cell, and its energies at those charges are given the same changes. A still larger cell might move a level by up to as much again, either way.", "As the Fermi level rises through the gap, the defect's charge goes from +1 to 0, then −1, then −2, then −3. (+1/0) lies 0.83 eV above the valence-band top and 3.62 eV below the conduction-band bottom. (0/−1) lies 2.37 eV above the valence-band top and 2.07 eV below the conduction-band bottom. (−1/−2) lies 3.17 eV above the valence-band top and 1.27 eV below the conduction-band bottom. (−2/−3) lies 3.90 eV above the valence-band top and 0.55 eV below the conduction-band bottom.", "Counting from the valence-band top, the study from r²SCAN's energies, in HSE06's gap of 4.43 eV on r²SCAN's structure, has (+3/+2) at 0.37 eV; (+2/+1) at 0.55 eV; (+1/0) at 0.88 eV; (0/−1) at 2.94 eV; (−1/−2) at 3.45 eV. Not all of that study's levels are settled.", "At a charge of +1, with two unpaired electrons and 74% of the atoms' spin on one Mn, it has 6 O at 1.83 to 1.94 Å, where Ti had 6 O at 1.85 to 2.11 Å. At a charge of 0, with three unpaired electrons and 96% of the atoms' spin on one Mn, it has 6 O at 1.84 to 1.95 Å, where Ti had 6 O at 1.85 to 2.11 Å. At a charge of −1, with four unpaired electrons and 93% of the atoms' spin on one Mn, it has 6 O at 1.87 to 2.11 Å, where Ti had 6 O at 1.85 to 2.11 Å. At a charge of −2, with five unpaired electrons and 94% of the atoms' spin on one Mn, it has 6 O at 2.02 to 2.34 Å, where Ti had 6 O at 1.85 to 2.11 Å. At a charge of −3, with four unpaired electrons and 77% of the atoms' spin on one Mn, it has 6 O at 2.02 to 2.34 Å, where Ti had 6 O at 1.85 to 2.11 Å.", "The defect's own relaxation in HSE06 gained 0.19 eV at +3, −0.25 eV at +2, 0.41 eV at +1, 0.01 eV at 0, 0.04 eV at −1, 0.06 eV at −2 and 0.47 eV at −3.", "At a charge of −1 the defect can capture a hole from the valence-band top, which frees 2.37 eV. The atoms then move, by 2.2 amu^½ Å in mass-weighted distance, and give 1.27 eV to phonons, so the emission peaks at 1.10 eV. Of that relaxation, 0.27 eV is the correction for the cell's size, mostly for the ions' polarisation beyond it. The motion and its forces are only those within the cell. By the forces that set off that motion, the phonons' mean energy is 78 meV, and so the Huang–Rhys factor is 16. That makes the band 0.74 eV wide at half its height in the cold, and 0.78 eV at 300 K. The two states' parabolas cross 0.24 eV up, which is the classical barrier to capture without light. Any error in HSE06's gap passes into these energies. Stiff modes rule the phonons' mean energy, so the Huang–Rhys factor is a lower bound. This isn't the light of a transition within Mn's own d or f shells, which wasn't calculated. In our one test, HSE06 put the emission of C in GaN 0.6 eV too low.", "The levels on the other site are only for information, and are from r²SCAN's energies in the first supercell, counted from HSE06's valence-band top. On Ti1 it costs 0.11 eV more in mid-gap, and has (+3/+2) at 0.38 eV; (+2/+1) at 0.87 eV; (+1/0) at 1.16 eV; (0/−1) at 3.01 eV; (−1/−2) at 3.34 eV.", "In r²SCAN another spin lay about as low at a charge of +1. The hybrid may not have been run with that spin, so such a charge may be more stable than it seems here.", "In the study in r²SCAN, the last electron at a charge of −3 is bound hardly more deeply, if at all, than one that traps itself in the perfect crystal, which gains 0.24 eV with its self-interaction avoided. So it may belong or pass to the host, and that charge may not be stable. In such a compound of Ti, HSE06's gap may be too wide as well as too narrow, and the levels' depths err with it."]}, "run_times": {"this_property": ["Our DFT code, r²SCAN single point (28 atoms, 24 k-points): 21 s on 4 vCPUs (AMD EPYC).", "Our DFT code, HSE06 single point with band energies (28 atoms, 18 k-points, bands at 8 k-points): 3.5 min on 16 vCPUs (AMD EPYC).", "Our DFT code, r²SCAN single point with band energies (28 atoms, 64 k-points, bands at 4 k-points): 36 s on 4 vCPUs (AMD EPYC).", "Our DFT code, r²SCAN DFPT Γ-point phonons, permittivity and Born charges with their ground state (28 atoms, 24 k-points, further k-points of its own for the field's response): 1.8 min on 16 vCPUs (Intel Xeon).", "pydefect, finite-size charge corrections, 125 runs: 2 to 5 s each on 4 vCPUs, summing to 6.0 min.", "Its runs, timed or not, include those on the perfect crystal, and the semilocal search for the defect's structures."]}}